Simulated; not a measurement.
{"formula": "Sr(OH)2", "space_group": "Pnma", "property": "relaxed structure and ground state", "method": {"name": "optB86b-vdW", "program": "VASP 6.6.1", "in_general": "The crystal is relaxed with density functional theory in VASP, a plane-wave PAW code, using optB86b-vdW, a nonlocal van der Waals functional, with spin. DFT starts from a learned potential's guess (PET-MAD or PET-OMat) where that lies near the starting structure, and from the starting structure too where the guess goes far. A few collinear magnetic orders are tried wherever a moment survives, and the relaxation keeps the starting symmetry unless such an order lowers it. All this is at 0 K, for perfectly ordered crystals, without zero-point energy, spin–orbit coupling or a Hubbard U. VASP gives the energies, forces and stresses, and our own optimiser moves the atoms and the cell, with the stress corrected for the finite cutoff."}, "values": {"volume_Å3_per_atom": 11.55, "density_g_per_cm3": 3.5, "formation_energy_eV_per_atom": -1.936, "band_gap_eV": 4.17, "least_direct_gap_eV": 4.34, "magnetic_order": "none"}, "structure": {"cell": {"a": 9.833, "b": 3.901, "c": 6.02}, "sites": [["Sr", "4c", 0.1596, 0.25, 0.1027], ["O", "4c", 0.3752, 0.25, 0.8734], ["O", "4c", 0.3937, 0.25, 0.347], ["H", "4c", 0.4081, 0.25, 0.1849], ["H", "4c", 0.4744, 0.25, 0.8719]], "relaxed_in": "optB86b-vdW", "starting_structure": "a calculated one from the Materials Project", "before_relaxation": {"space_group": "Pnma", "cell": {"a": 9.838, "b": 3.913, "c": 6.011}, "sites": [["Sr", "4c", 0.1595, 0.25, 0.1024], ["O", "4c", 0.3752, 0.25, 0.8731], ["O", "4c", 0.3937, 0.25, 0.3457], ["H", "4c", 0.4079, 0.25, 0.1849], ["H", "4c", 0.4735, 0.25, 0.8713]]}}, "notes_on_the_results": {"notes": ["Relaxed Sr(OH)₂: space group Pnma, 20 atoms in the primitive cell, 11.55 Å³ per atom, 3.50 g/cm³", "Neighbours: Sr has 7 O at 2.53 to 2.73 Å. O1 has 1 H at 0.98 Å and 3 Sr (1 at 2.53 and 2 at 2.56 Å). O2 has 1 H at 0.99 Å and 4 Sr (2 at 2.54, 1 at 2.63 and 1 at 2.73 Å). H1 has 1 O at 0.99 Å, and faces 1 O at 1.90 Å (O–H···O 162°). H2 has 1 O at 0.98 Å, and faces 2 O at 2.69 Å (O–H···O 119°). The shortest Sr–Sr distance is 3.90 Å.", "Formation energy: −1.936 eV per atom, from fcc Sr (space group Fm-3m), O₂ molecules and H₂ molecules.", "Magnetism: no moments survive from a start with parallel spins.", "Band gap (optB86b-vdW): 4.17 eV, indirect, from the zone-boundary point k = (0, 0, 0.5) to Γ. The least direct gap is 4.34 eV, at Γ. Here k is in the reciprocal axes of the conventional cell."]}, "run_times": {"this_calculation": ["VASP, optB86b-vdW single point, 2 runs (20 atoms): 61 s (108 k-points) and 1.9 min (24 k-points, spin-polarised, light settings) on 32 vCPUs (AMD EPYC).", "The learned potential PET-OMat, finite-difference Hessian to precondition DFT's relaxation (20 atoms): 21 s on 4 vCPUs (Intel Xeon).", "VASP, optB86b-vdW relaxation (20 atoms, 24 k-points, 4 steps): 2.1 min on 32 vCPUs (AMD EPYC).", "VASP, optB86b-vdW single point with band energies (20 atoms, 40 k-points, bands at 101 k-points): 2.9 min on 32 vCPUs (AMD EPYC).", "Together these used 4.2 vCPU-hours."]}}